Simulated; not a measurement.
{"formula": "RbInW2O8", "space_group": "P-3m1", "property": "elastic stiffness", "method": {"name": "r²SCAN, from the stresses under strains of about 1% with the atoms relaxed, at 0 K", "program": "dft", "known_error": "In our tests of r²SCAN on semiconductors and insulators without moments, the bulk modulus was typically 6% from the measured one (167 crystals), and the shear modulus 4%, mostly too high (57)."}, "notes": ["The constants are the independent ones, in Voigt's notation, with x along a and y in the plane of a and b.", "The first three moduli are a polycrystal's, as Hill's means of Reuss's and Voigt's bounds, and they give the sound speeds and the Debye temperature. The hydrostatic bulk modulus is a single crystal's, in the limit of zero pressure. The minimum conductivity is Cahill's estimate of what vibrations alone would carry in the same solid fully disordered, at high temperature, and isn't the crystal's.", "An elastically stable crystal can still have unstable vibrations.", "The values leave out spin–orbit coupling.", "The remaining notes are on the crystal's structure and ground state.", "A real form can lie above another if it is made at high pressure or temperature. DFT can also misrank two forms, as r²SCAN puts rutile above anatase, and hcp Co above bcc.", "In a wide-gap oxide of Ti, V, Nb, Ta, Mo or W, the gap in r²SCAN is typically 0 to 15% below the measured edge of absorption, by our tests."], "caution": "Some of these results are doubtful; see the notes after them.", "values": {"bulk_modulus_GPa": 32.0, "shear_modulus_GPa": 18.3, "young_modulus_GPa": 46.2, "poisson_ratio": 0.26, "elastically_stable": true, "elastic_constants_GPa": {"C11": 86.2, "C12": 39.9, "C13": 13.7, "C33": 30.8, "C44": 14.8, "C14": 3.3}, "density_g_per_cm3": 5.1, "hydrostatic_bulk_modulus_GPa": 26.5, "bulk_modulus_bounds_GPa": [26.5, 37.5], "shear_modulus_bounds_GPa": [17.1, 19.6], "universal_anisotropy_index": 1.2, "bulk_over_shear_modulus": 1.75, "young_moduli_along_x_y_z_GPa": [64.3, 64.3, 27.8], "linear_compressibilities_along_x_y_z_per_TPa": [4.87, 4.87, 28.1], "longitudinal_sound_speed_km_per_s": 3.33, "transverse_sound_speed_km_per_s": 1.9, "mean_sound_speed_km_per_s": 2.11, "debye_temperature_K": 236, "minimum_lattice_thermal_conductivity_W_per_m_K": 0.56}, "structure": {"cell": {"a": 5.875, "c": 7.584}, "sites": [["Rb", "1a", 0, 0, 0], ["In", "1b", 0, 0, 0.5], ["W", "2d", "1/3", "2/3", 0.2564], ["O", "2d", "1/3", "2/3", 0.0274], ["O", "6i", 0.1664, 0.8336, 0.3298]], "relaxed_in": "r²SCAN", "starting_structure": "a calculated one from the Materials Project"}, "ground_state": {"method": "r²SCAN", "program": "dft", "energy_above_hull_meV_per_atom": 18, "magnetic_order": "none"}, "notes_on_the_results": {"notes": ["The crystal is so anisotropic that its polycrystal's bulk modulus, and what follows from that, is only a rough guide.", "The remaining notes are on the crystal's structure and ground state.", "Another structure of this formula, one built by analogy with a form of RbGdW₂O₈, in space group C2/c, lies 17 meV per atom below the crystal."]}, "run_times": {"this_property": ["r²SCAN relaxation in a fixed cell for the elastic constants, 4 runs (12 atoms, 100 k-points): from 13 s (5 steps) to 16 s (6 steps) on 16 vCPUs (AMD EPYC), summing to 60 s.", "r²SCAN relaxation in a fixed cell for the elastic constants (12 atoms, 100 k-points, 2 steps): 11 s on 4 vCPUs (AMD EPYC).", "Together these used 17 vCPU-minutes."]}}